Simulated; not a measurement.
{"material": "amorphous SiO₂/largely crystalline HfO₂ with an oxide layer of 75% Ba and 25% Y", "family": "dipole layers between amorphous silica and largely crystalline hafnia", "design": {"dopant": "Ba", "codopant": "Y", "share": 25}, "added_cations_1e14_per_cm2": {"Ba": 5.44, "Y": 1.81}, "method": "Learned potentials made this structure. NEP89 quenched the two films, and PET-MAD relaxed them, and then, with every mass set to 25 u, melted the middle of the stack at 5000 K, held it at 3200 K for 4.5 ps, cooled it to 1400 K in 9 ps and then to 100 K, and relaxed it. r²SCAN at 500 eV (PAW, Γ point, dipole correction) then relaxed it for up to 12 steps, towards 0.12 eV/Å. Atoms tagged 0 stayed where the potentials put them, and those tagged 2 moved as one body. The undoped stacks' and crystalline oxides' values were calculated beforehand in the DFT code, with the same PAW files. A threshold shift is the vacuum step of a blank, which is the same stack with a layer of HfO₂, less this stack's.", "check_against_measurements": "This method missed its check: for six elements, differences between mean shifts were 0.32 V off, where 0.25 was allowed and predicting no change gives 0.44. That supports a large change's direction, and not its size. The other quantities are unchecked. No measured shift was compared for Ba. Measured with Y alone, in other stacks: −0.14 V for 0.1 nm of its oxide, and −0.22 V for 0.7 nm (Zheng et al., IEEE Transactions on Electron Devices, 2022).", "limits": "There is no silicon channel, gate metal or fixed charge, and the layer was put at the interface by hand. The potentials have no explicit long-range electrostatics. PET-MAD's energies favour large dipoles more than r²SCAN's do, so it probably exaggerates differences between layers. The slab's free faces can set its gap. The melt's height is fixed by an assumed volume for each oxide, which the added thickness mostly repeats.", "note": "This is one small glass. Its step scatters from glass to glass by 0.6 to 1.2 V, depending on the layer, so only the mean of many is a prediction. A state's shares are as the DFT code divides it among the atoms, and another division would give other shares.", "zero_of_the_shifts": "The blank only adds HfO₂ to HfO₂, which should shift nothing, yet its vacuum step lies 0.26 ± 0.05 V from that of the stack with no layer, for an unknown cause. So the zero of these shifts is unsure by about that much, and those from the blank were mostly more negative than the measured ones.", "threshold_shift_of_all_cells_V": {"mean": -1.22, "standard_error": 0.086, "cells": 128, "mean_from_the_stack_with_no_layer": -0.955}, "r2SCAN": {"vacuum_step_hafnia_less_silica_eV": -0.472, "slab_gap_eV": 4.175, "highest_filled_state_shares": {"O": 0.93, "Si": 0.02, "Hf": 0.01, "Ba": 0.04, "Y": 0.0}, "lowest_empty_state_shares": {"O": 0.5, "Si": 0.02, "Hf": 0.32, "Ba": 0.06, "Y": 0.08}, "threshold_shift_V": -1.914, "largest_force_left_eV_per_angstrom": 0.143, "dopants": {"Ba": {"effective_coordination_number": 5.09, "oxygen_bond_angstrom": 2.648, "share_of_its_oxygens_on_Si": 0.64, "share_of_its_oxygens_on_Hf": 0.48}, "Y": {"effective_coordination_number": 5.66, "oxygen_bond_angstrom": 2.238, "share_of_its_oxygens_on_Si": 0.0, "share_of_its_oxygens_on_Hf": 1.0}}, "Si_O_Si_bridges": 43, "oxygens_on_one_Si": 10, "O_O_bonds": 0}, "structure_from_the_learned_potentials": {"cell_angstrom": [10.5, 10.5, 30.0], "elements": "O Si Si Si O O O Si O O O Si Si O Si O Si Si Si O Si O O Si O O O Si Si O O O O O Si O O Si O O Si O O O O Si O O Si O O O O Si O Si O O O Si Si O O Si O O O O O O O O Hf O O Hf O O O O Hf O O Hf Hf O Hf O O O Hf O Hf O O O O O Hf O Hf O O O Hf O O Hf O O Hf Hf O O Hf O O O O Hf Hf O O O O Hf O Hf O O Hf O O O Hf O O O Hf O Hf O O Hf Ba O O O Ba Ba O O O O Ba Ba O Ba O Y Y", "tags": "11100011111001000110111001011001110001011000001100101011000001110010000121212211121221122211111221212111221211112122221122111122221211222222112111111111111111111", "positions_angstrom": [[5.058, 2.852, 12.095], [3.652, 3.646, 11.596], [6.384, 7.389, 9.434], [1.159, 3.825, 6.218], [6.919, 7.622, 6.233], [6.469, 1.469, 6.455], [10.312, 4.323, 10.252], [9.072, 3.788, 11.209], [1.169, 8.617, 13.282], [7.826, 0.851, 11.626], [3.928, 4.072, 10.059], [8.874, 3.632, 6.543], [10.361, 4.846, 8.718], [4.397, 0.711, 13.581], [3.841, 4.795, 6.021], [1.033, 4.197, 7.804], [7.846, 0.888, 7.132], [8.269, 1.341, 10.113], [4.191, 9.344, 10.307], [4.77, 3.497, 5.622], [7.375, 6.27, 12.107], [9.841, 1.043, 10.075], [3.49, 10.19, 15.932], [8.081, 8.376, 7.117], [1.217, 0.791, 8.454], [8.495, 5.058, 11.986], [1.856, 8.238, 7.635], [3.224, 0.725, 14.733], [0.499, 0.011, 9.695], [8.982, 2.022, 6.836], [10.392, 9.069, 9.087], [6.226, 5.69, 13.146], [5.618, 8.594, 10.161], [7.98, 7.621, 12.63], [2.26, 1.358, 7.352], [3.602, 4.779, 7.62], [3.718, 9.927, 8.845], [8.838, 1.366, 12.899], [2.317, 4.683, 5.429], [8.089, 2.965, 10.2], [4.256, 1.402, 12.108], [7.567, 8.204, 8.676], [1.594, 2.268, 6.203], [10.159, 4.002, 5.591], [4.715, 6.122, 5.7], [6.066, 3.047, 6.506], [2.861, 4.784, 12.355], [4.645, 0.221, 11.107], [0.318, 7.854, 8.111], [0.245, 6.421, 8.884], [1.218, 10.261, 11.151], [8.157, 9.908, 6.576], [9.942, 0.187, 13.042], [4.162, 3.597, 8.563], [9.569, 2.763, 12.384], [5.474, 6.296, 14.481], [7.372, 3.883, 5.981], [3.384, 2.216, 8.164], [7.768, 0.681, 8.718], [3.17, 9.232, 7.468], [5.41, 7.195, 6.71], [2.838, 2.174, 11.747], [6.812, 6.315, 10.551], [0.945, 10.123, 12.8], [5.585, 6.609, 8.225], [2.811, 0.039, 6.575], [3.161, 8.35, 10.939], [9.612, 7.793, 6.99], [8.996, 4.578, 7.866], [4.389, 8.449, 6.778], [5.712, 3.369, 8.077], [4.972, 7.815, 14.352], [4.162, 0.007, 24.142], [2.341, 2.312, 18.427], [5.634, 0.008, 22.757], [2.863, 0.325, 20.351], [2.869, 8.764, 24.514], [8.154, 7.006, 22.563], [6.202, 1.019, 16.57], [6.822, 8.777, 20.904], [2.476, 3.428, 20.247], [8.157, 3.507, 22.564], [1.612, 5.184, 20.986], [4.162, 3.508, 24.145], [6.746, 5.26, 23.049], [3.925, 4.841, 19.995], [8.128, 7.163, 16.824], [5.629, 7.008, 22.755], [0.063, 1.757, 24.565], [0.062, 8.759, 24.568], [8.286, 0.163, 20.428], [1.693, 5.469, 16.703], [0.268, 1.642, 18.587], [0.239, 3.739, 19.059], [7.066, 5.23, 20.934], [2.908, 0.008, 22.557], [5.31, 8.756, 24.57], [4.218, 7.457, 19.282], [9.414, 3.507, 24.146], [6.608, 6.224, 15.748], [1.495, 5.262, 23.043], [1.49, 1.71, 20.927], [9.499, 1.794, 17.007], [5.092, 3.113, 17.918], [1.499, 1.759, 23.042], [0.378, 7.011, 22.752], [9.461, 5.79, 19.851], [6.749, 1.758, 23.05], [7.705, 3.569, 18.916], [6.958, 1.687, 20.99], [8.05, 0.331, 17.076], [0.224, 5.624, 17.993], [5.634, 3.508, 22.758], [9.503, 1.792, 20.225], [1.498, 8.76, 23.041], [0.383, 0.009, 22.752], [0.06, 5.259, 24.568], [5.307, 5.259, 24.571], [9.958, 7.654, 17.708], [8.918, 3.818, 20.322], [9.412, 7.008, 24.145], [8.16, 0.002, 22.565], [1.931, 8.776, 20.844], [4.204, 0.019, 18.832], [3.999, 2.053, 20.554], [0.351, 8.749, 19.229], [2.906, 3.51, 22.561], [9.416, 0.005, 24.144], [8.12, 5.26, 24.519], [8.123, 1.76, 24.52], [4.308, 1.424, 17.326], [2.866, 5.264, 24.514], [7.963, 9.06, 16.157], [7.094, 0.082, 18.82], [6.747, 8.758, 23.048], [2.902, 7.017, 22.559], [0.381, 3.51, 22.753], [2.87, 1.761, 24.514], [4.159, 7.01, 24.143], [5.31, 1.758, 24.571], [2.822, 6.779, 20.457], [3.34, 2.128, 15.562], [8.12, 8.757, 24.521], [8.039, 7.019, 20.467], [2.588, 7.88, 15.283], [9.176, 5.424, 16.694], [9.39, 8.674, 20.574], [1.479, 7.001, 18.986], [6.709, 9.535, 13.63], [1.957, 3.988, 14.652], [1.463, 10.414, 18.884], [9.524, 10.306, 18.598], [4.214, 5.397, 14.962], [1.855, 0.568, 13.847], [1.443, 6.825, 11.433], [7.471, 3.494, 15.985], [7.167, 7.267, 18.558], [4.333, 5.499, 17.505], [8.012, 1.505, 14.245], [5.759, 3.338, 20.054], [5.683, 8.938, 19.069]]}, "structure_after_r2SCAN": {"cell_angstrom": [10.5, 10.5, 30.0], "elements": "O Si Si Si O O O Si O O O Si Si O Si O Si Si Si O Si O O Si O O O Si Si O O O O O Si O O Si O O Si O O O O Si O O Si O O O O Si O Si O O O Si Si O O Si O O O O O O O O Hf O O Hf O O O O Hf O O Hf Hf O Hf O O O Hf O Hf O O O O O Hf O Hf O O O Hf O O Hf O O Hf Hf O O Hf O O O O Hf Hf O O O O Hf O Hf O O Hf O O O Hf O O O Hf O Hf O O Hf Ba O O O Ba Ba O O O O Ba Ba O Ba O Y Y", "tags": "11100011111001000110111001011001110001011000001100101011000001110010000121212211121221122211111221212111221211112122221122111122221211222222112111111111111111111", "positions_angstrom": [[4.84, 2.879, 12.186], [3.474, 3.569, 11.484], [6.423, 7.354, 9.417], [1.159, 3.825, 6.218], [6.919, 7.622, 6.233], [6.469, 1.469, 6.455], [10.193, 4.336, 10.269], [8.975, 3.721, 11.227], [1.106, 8.553, 13.225], [7.727, 0.774, 11.535], [3.971, 4.128, 10.045], [8.874, 3.632, 6.543], [10.361, 4.846, 8.718], [4.131, 0.496, 13.242], [3.841, 4.795, 6.021], [1.033, 4.197, 7.804], [7.846, 0.888, 7.132], [8.243, 1.329, 10.093], [4.333, 9.473, 10.295], [4.77, 3.497, 5.622], [7.231, 6.141, 12.1], [9.826, 1.07, 10.057], [3.157, 10.121, 15.596], [8.081, 8.376, 7.117], [1.217, 0.791, 8.454], [8.265, 4.846, 12.106], [1.856, 8.238, 7.635], [3.001, 0.674, 14.41], [0.464, 0.018, 9.664], [8.982, 2.022, 6.836], [10.392, 9.069, 9.087], [5.766, 5.756, 12.744], [5.642, 8.532, 10.163], [7.87, 7.355, 12.869], [2.26, 1.358, 7.352], [3.602, 4.779, 7.62], [3.718, 9.927, 8.845], [8.713, 1.174, 12.832], [2.317, 4.683, 5.429], [8.017, 2.935, 10.178], [4.219, 1.38, 11.891], [7.567, 8.204, 8.676], [1.594, 2.268, 6.203], [10.159, 4.002, 5.591], [4.715, 6.122, 5.7], [6.066, 3.047, 6.506], [2.445, 4.56, 12.137], [4.954, 0.4, 10.855], [0.318, 7.854, 8.111], [0.245, 6.421, 8.884], [1.164, 10.155, 11.074], [8.157, 9.908, 6.576], [9.771, -0.036, 12.866], [4.162, 3.597, 8.563], [9.455, 2.621, 12.385], [5.085, 6.229, 14.183], [7.372, 3.883, 5.981], [3.384, 2.216, 8.164], [7.768, 0.681, 8.718], [3.17, 9.232, 7.468], [5.41, 7.195, 6.71], [2.818, 2.03, 11.318], [6.986, 6.301, 10.47], [0.814, 10.02, 12.685], [5.585, 6.609, 8.225], [2.811, 0.039, 6.575], [3.373, 8.698, 11.253], [9.612, 7.793, 6.99], [8.996, 4.578, 7.866], [4.389, 8.449, 6.778], [5.712, 3.369, 8.077], [4.737, 7.793, 14.343], [3.867, -0.363, 23.552], [2.128, 1.978, 17.87], [5.34, -0.362, 22.167], [2.612, -0.056, 19.797], [2.575, 8.395, 23.924], [7.86, 6.637, 21.973], [5.906, 0.68, 16.085], [6.499, 8.384, 20.29], [2.189, 3.082, 19.704], [7.863, 3.138, 21.974], [1.319, 4.857, 20.4], [3.868, 3.138, 23.555], [6.452, 4.891, 22.459], [3.638, 4.506, 19.476], [7.904, 6.868, 16.177], [5.335, 6.639, 22.165], [-0.232, 1.387, 23.975], [-0.232, 8.389, 23.978], [7.996, -0.199, 19.836], [1.344, 4.977, 16.249], [0.036, 1.276, 18.081], [0.002, 3.361, 18.581], [6.761, 4.887, 20.363], [2.614, -0.361, 21.966], [5.015, 8.387, 23.98], [3.922, 7.086, 18.586], [9.119, 3.138, 23.555], [6.241, 5.862, 15.352], [1.201, 4.892, 22.453], [1.217, 1.334, 20.331], [9.328, 1.53, 16.511], [4.937, 2.806, 17.461], [1.205, 1.39, 22.452], [0.084, 6.641, 22.162], [9.201, 5.42, 19.343], [6.455, 1.388, 22.46], [7.48, 3.204, 18.408], [6.667, 1.312, 20.409], [7.828, 0.078, 16.469], [-0.107, 5.262, 17.508], [5.339, 3.139, 22.168], [9.228, 1.415, 19.701], [1.204, 8.39, 22.451], [0.088, -0.36, 22.162], [-0.234, 4.889, 23.978], [5.013, 4.889, 23.981], [9.734, 7.321, 17.102], [8.68, 3.433, 19.819], [9.117, 6.639, 23.555], [7.866, -0.368, 21.974], [1.644, 8.407, 20.268], [3.981, -0.368, 18.345], [3.726, 1.704, 19.976], [0.073, 8.406, 18.664], [2.612, 3.14, 21.971], [9.122, -0.364, 23.554], [7.826, 4.891, 23.928], [7.828, 1.39, 23.93], [4.055, 1.138, 16.94], [2.572, 4.894, 23.924], [7.741, 8.799, 15.624], [6.863, -0.304, 18.215], [6.453, 8.388, 22.458], [2.608, 6.648, 21.969], [0.087, 3.141, 22.162], [2.576, 1.391, 23.924], [3.864, 6.64, 23.553], [5.016, 1.388, 23.981], [2.573, 6.414, 19.854], [3.217, 2.091, 15.161], [7.826, 8.388, 23.931], [7.747, 6.66, 19.876], [2.277, 7.712, 15.361], [8.905, 5.095, 16.14], [9.094, 8.31, 19.979], [1.219, 6.654, 18.39], [6.379, 9.379, 13.317], [1.254, 3.557, 14.234], [1.246, 10.034, 18.297], [9.298, 9.982, 18.023], [3.702, 5.452, 14.462], [1.584, 0.667, 13.601], [1.787, 6.923, 11.366], [7.08, 3.247, 15.762], [7.01, 6.933, 17.942], [3.891, 4.967, 16.916], [7.87, 1.173, 14.172], [5.491, 3.026, 19.575], [5.452, 8.536, 18.375]]}, "run_times": ["melt and quench of 2 cells with the learned potential PET-MAD, 64 runs (161 atoms): 1,936 to 6,638 s each on 4 vCPUs (AMD EPYC, Intel Xeon).", "r²SCAN relaxation, 128 runs (161 atoms): 107 to 960 s each on 16 vCPUs (AMD EPYC, Intel Xeon).", "HSE06 single point, 4 runs (161 atoms): 423 to 945 s each on 16 vCPUs (AMD EPYC, Intel Xeon)."]}